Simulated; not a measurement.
{"formula": "NaCrTiS4", "space_group": "Cm", "property": "relaxed structure and formation energy", "method": {"name": "r²SCAN", "program": "dft", "known_error": "On compounds other than oxides and halides in our tests, it missed measured formation enthalpies by 0.06 eV per atom and volumes by 1.6% on average. Its competing phases and elements may have used any of our builds. Put on one zero, their energies agreed within 0.13 meV per atom in nine of ten, but about one magnetic run in fifty ended in another state."}, "notes": ["A learned potential took the relaxation's first steps, and DFT finished it. No distortion of lower symmetry was looked for, except any that an order of spins or orbitals brings, so the crystal may be unstable against one.", "The hull is built from a list of measured and predicted phases of these elements, in the same method. Most of those were relaxed by a learned potential and then loosely by DFT, which in a few left the potential's cell as it was.", "In our tests the cohesive energies of 22 transition metals missed by 0.4 eV per atom on average, and a compound carries its elements' errors in proportion.", "A label such as S1 counts that element's sites, in the structure's order.", "The formation energy is relative to bcc Na, antiferromagnetic bcc Cr, ω-Ti (lower in r²SCAN than its usual form) and orthorhombic S₈.", "Our list of phases has no other structure of this formula, so none was compared.", "Its gap is called direct or indirect in the zone of the magnetic cell, which is twice as large as the crystal's primitive cell and folds its bands.", "r²SCAN can choose the wrong magnetic order, or give one to a crystal that really has none."], "caution": "Some of these results are doubtful; see the notes after them.", "values": {"formation_energy_eV_per_atom": -1.375, "energy_above_hull_meV_per_atom": 0, "cohesive_energy_eV_per_atom": 4.38, "band_gap_eV": 0.62, "gap_is_direct": false, "least_direct_gap_eV": 0.63, "density_g_per_cm3": 2.92, "volume_Å3_per_atom": 20.37, "magnetic_order": "antiferromagnetic", "kind_of_order_is_decided_in_this_method": true, "net_moment_μB_per_formula_unit": 0.0, "dimensions_of_bonding": 3, "is_polar": true, "nearest_neighbours_Å": {"Ti–S": 2.35, "Cr–S": 2.41, "Na–S": 2.85}, "neighbours": {"Na": "6 S at 2.85 to 3.00 Å [NaS₆ trigonal prism]", "Cr": "6 S (4 at 2.41 and 2 at 2.43 Å) [CrS₆ octahedron]", "Ti": "6 S at 2.35 to 2.48 Å [TiS₆ octahedron, angles 85 to 93°]", "S1": "2 Ti at 2.41 Å, 1 Cr at 2.41 Å and 1 Na at 3.00 Å", "S2": "1 Cr at 2.41 Å, 2 Ti at 2.47 Å and 2 Na at 2.86 Å", "S3": "2 Cr at 2.41 Å, 1 Ti at 2.48 Å and 2 Na at 2.85 Å", "S4": "1 Ti at 2.35 Å, 2 Cr at 2.43 Å and 1 Na at 2.88 Å"}, "shortest_distances_of_other_pairs_Å": {"Cr–Ti": 3.33, "Na–Cr": 3.46, "Na–Na": 3.5, "Cr–Cr": 3.5, "Ti–Ti": 3.5, "Na–Ti": 3.97}, "lowest_mixture_of_other_formulas": [{"formula": "Na2Cr2TiS6", "space_group": "C2/m", "share_of_atoms": 0.786, "formation_energy_eV_per_atom": -1.341, "structure_is_from": "Alexandria"}, {"formula": "TiS2", "space_group": "P-3m1", "share_of_atoms": 0.214, "formation_energy_eV_per_atom": -1.498, "structure_is_from": "the Materials Project"}], "energy_above_that_mixture_meV_per_atom": -1}, "structure": {"cell": {"a": 13.857, "b": 3.499, "c": 5.927, "beta": 97}, "sites": [["Na", "2a", 0, 0, 0], ["Cr", "2a", 0.2509, 0, 0.1139], ["Ti", "2a", 0.7503, 0, 0.5927], ["S", "2a", 0.1482, 0, 0.4147], ["S", "2a", 0.3489, 0, 0.8051], ["S", "2a", 0.6542, 0, 0.9195], ["S", "2a", 0.8519, 0, 0.3023]], "relaxed_in": "r²SCAN", "before_relaxation": {"source": "a calculated one, made by putting other elements into a structure from the Materials Project or the Crystallography Open Database and relaxing it with the learned potential PET-OMat", "space_group": "Cm", "cell": {"a": 13.985, "b": 3.5, "c": 5.912, "beta": 97.68}, "sites": [["Na", "2a", 0, 0, 0], ["Cr", "2a", 0.2508, 0, 0.1389], ["Ti", "2a", 0.7499, 0, 0.6029], ["S", "2a", 0.1458, 0, 0.4298], ["S", "2a", 0.3459, 0, 0.8289], ["S", "2a", 0.6566, 0, 0.9386], ["S", "2a", 0.8535, 0, 0.3227]]}}, "notes_on_the_results": {"notes": ["Through its 6 S, Na shares a face with 1 Cr, edges with 2 Na, 2 Cr and 1 Ti, and corners with 2 Cr and 7 Ti. Through its 6 S, Cr shares a face with 1 Na, edges with 2 Na, 2 Cr and 4 Ti, and corners with 2 Na. Through its 6 S, Ti shares edges with 1 Na, 4 Cr and 2 Ti, and corners with 7 Na.", "Without a U, the gap in r²SCAN of a compound with moments on an open d shell can be several times too narrow."]}, "run_times": {"relaxation_and_ground_state": ["r²SCAN single point, 10 runs (7 atoms): from 15 s (150 k-points, light settings) to 54 s (288 k-points, spin-polarised) on 4 vCPUs (Intel Xeon), summing to 4.7 min.", "r²SCAN single point, 10 runs (spin-polarised): from 10 s (14 atoms, 75 k-points, light settings) to 45 s (28 atoms, 60 k-points, light settings) on 16 vCPUs (Intel Xeon), summing to 4.0 min.", "r²SCAN relaxation, 2 runs (spin-polarised): 23 s (7 atoms, 150 k-points, 8 steps) and 58 s (14 atoms, 192 k-points, 5 steps) on 16 vCPUs (Intel Xeon).", "r²SCAN single point with band energies, 2 runs (14 atoms, 192 k-points, spin-polarised): 36 s (bands at 31 k-points) and 58 s (bands at 132 k-points) on 16 vCPUs (Intel Xeon).", "Together these used 2.2 vCPU-hours."]}}